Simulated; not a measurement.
{"formula": "TcAuAl2", "space_group": "P4/mmm", "property": "electric field gradients and quadrupole couplings", "method": {"name": "r²SCAN", "program": "dft", "known_error": "These runs use's own PAW data, which differ from the ground state's."}, "notes": ["The gradients are for atoms at rest. Vzz is the tensor's principal value of largest size. A coupling is the size of eQVzz/h, for the isotope's tabulated quadrupole moment Q (Stone, IAEA, INDC(NDS)-0833, 2021).", "Spin–orbit coupling is left out, which can move the gradients at and beside Au. In our tests it moved some heavy elements' by next to nothing, and Bi's in Bi₂Se₃ by over half."], "caution": "Some of these results are doubtful; see the notes after them.", "values": {"sites": {"Tc": {"Vzz_1e21_V_per_m2": -1.09, "asymmetry": 0.0, "isotope": "99Tc", "quadrupole_coupling_size_MHz": 3.41, "highest_NQR_line_MHz": 0.568}, "Au": {"Vzz_1e21_V_per_m2": 34.0, "asymmetry": 0.0, "Vzz_axis": "along c", "isotope": "197Au", "quadrupole_coupling_size_MHz": 450, "highest_NQR_line_MHz": 225}, "Al": {"Vzz_1e21_V_per_m2": 2.15, "asymmetry": 0.79, "isotope": "27Al", "quadrupole_coupling_size_MHz": 7.64, "highest_NQR_line_MHz": 2.09}}}, "structure": {"cell": {"a": 4.203, "c": 3.281}, "sites": [["Tc", "1a", 0, 0, 0], ["Au", "1c", 0.5, 0.5, 0], ["Al", "2e", 0, 0.5, 0.5]], "relaxed_in": "r²SCAN", "starting_structure": "a calculated one from the Alexandria database"}, "ground_state": {"method": "r²SCAN", "program": "dft", "energy_above_hull_meV_per_atom": 0, "magnetic_order": "none"}, "notes_on_the_results": {"notes": ["By Löwdin's projections in the DFT code, Au's d orbitals hold 9.52 electrons, and dxy + dx²−y² − (dxz + dyz)/2 − dz² is −0.05, with z along the axis of Vzz. These counts move charge from anions to cations, so they compare only between sites with like neighbours, and to about 0.03 electron. A positive imbalance makes Vzz more positive, but uneven p orbitals, which aren't counted, often outweigh it.", "The gradient at Au is less sure than the known error says. Those of linear gold(I) were 11 to 38% too small, and those of square-planar gold(III) up to 1.9 mm/s off, most of all where the measured one is near zero.", "At Tc and Al, a coarser mesh of k-points may change the gradient by up to a quarter, or by 0.04 × 10²¹ V/m² where it is small."]}, "run_times": {"this_property": ["r²SCAN single point with electric field gradients (4 atoms, 17,328 k-points): 68 s on 4 vCPUs (Intel Xeon).", "r²SCAN single point with electric field gradients on a coarser k-mesh as a check (4 atoms, 6,664 k-points): 22 s on 4 vCPUs (Intel Xeon).", "r²SCAN single point (4 atoms, 3,388 k-points): 23 s on 4 vCPUs (Intel Xeon).", "Together these used 7.5 vCPU-minutes."]}}